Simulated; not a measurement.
{"title": "Selective deposition: HfCl₄ [hafnium tetrachloride] on a layer of the inhibitor aniline on bare Mo(110)", "layer": {"each_molecule_binds_by": "aniline → C₆H₆N* + ½ H₂", "molecules_in_the_full_cell": 4, "molecules_per_nm2": 2.6, "note": "The layer is taken as given here, whether or not it would form and last at a process's temperature."}, "notation": "A star marks what is bound to the surface, and an inhibitor's group is written as its formula in square brackets.", "series": [{"series": "Selective deposition: HfCl₄ [hafnium tetrachloride] on a layer of aniline on each surface", "what_changes": "the surface"}, {"series": "Selective deposition: each precursor on a layer of aniline on bare Mo(110)", "what_changes": "the precursor"}, {"series": "Selective deposition: HfCl₄ [hafnium tetrachloride] on a layer of each inhibitor on bare Mo(110)", "what_changes": "the inhibitor"}], "method": {"slab": "The slab was cut from the bulk crystal, with 4 atomic layers. The lowest 2 are held at the bulk's places. Its pattern was then repeated in a wider cell. Learned potentials proposed the layer's packing. For this record DFT relaxed all but the 44 held atoms of the slab's 140 (Mo₈₈C₂₄H₂₄N₄), in a periodic cell of 12.96 by 13.34 Å at 117° (1.54 nm²) that is 27.5 Å high. Those atoms and that height are the full layer's.", "dft": "Plane-wave PAW DFT, with a cutoff of 510 eV (around which the plane waves fade out), a 2×2 mesh of k-points shifted from Γ by 0.5 and 0.5 of a step, Gaussian smearing of 0.2 eV and a dipole correction. Each gas is one molecule in a box, at the same cutoff. Structures were converged on r²SCAN+rVV10's own forces, to 0.05 eV/Å, or at worst 0.1, unless a doubt says otherwise, by our optimiser, in which a learned potential only chooses the next point. Each energy is then a single point with a search for lower electronic states, magnetic ones included. The values in optB88-vdW and rev-vdW-DF2 are such single points on r²SCAN+rVV10's structures, and not those methods' own minima or saddles.", "search": "The structures were proposed by the potential PET-MAD (PET-MAD-S 1.6, learned from r²SCAN without spin), with D3(BJ) added. For binding, the whole precursor was dropped on the layer from up to 32 starts, and the lowest were briefly annealed with the layer. A reaction's own start counts as bound too, unless the potential's way in to it has a hump that would hinder it. A lower start behind such a hump is noted, or listed as a reaction if it binds by over 1.8 eV. Each search's energies count from the lowest, in DFT, of a few forms of the layer alone, among them any lower one that it had itself made. These reactions were searched, unless a note says otherwise: the sort that is fastest on the clean face and up to two others, at the roomiest places that the layer leaves, and the likeliest of a few sorts of attack on the inhibitor. For each, the precursor was lowered into the layer from up to 32 starts, held with its bonds half made, and annealed. The lowest structures were climbed to saddles, or scanned along those bonds. Where the top was low, the precursor was also drawn back out by stages, to look for a higher point on its way in. DFT then converged the best path's top and its products, but didn't follow the path between them. A saddle has a negative curvature in DFT along the reacting bonds, and may have soft unstable motions besides. Where none was reached, the top is a structure that springs held, without the springs' energy, which can lie above or below the true saddle. Where the way in has a top too, the values are for the one whose free energy at 500 K is estimated to be higher, and each rate takes whichever is higher by its own method and temperature. A second learned potential also annealed some of the best structures, and its structure is used where DFT found that clearly lower. A lower pose or path, or another reaction altogether, may exist.", "warnings": "The optimiser's points go through the program's interface for dynamics, which can warn of a trajectory's energy whenever the search jumps to an unrelated structure. A real change of electronic state at a given structure shows against its single point, and is then listed as a doubt.", "states": "All of these are r²SCAN+rVV10's, unless a key names another method. An atom's number is its place in the cell, and a bonded neighbour is any atom within about 1.3 times the sum of the covalent radii, which at a saddle can be a mere contact. Energies count from the surface before the step, with any arriving gas far away. The dipole is the whole cell's, and is positive where its positive end is on top. The room above a site is the mean distance to the inhibitors' nearest heavy atom from points 1.5, 3 and 4.5 Å above it, each counted up to 6 Å. Positions are those of the precursor and the atoms that hold it, with the vacuum along +z.", "rates": "Rates are by transition-state theory, from each named method's energies on r²SCAN+rVV10's structures, with a value for each temperature. The spread is the range of the methods' logarithms. rev-vdW-DF2 and optB88-vdW are close kin, so their agreement shows little. Gases are ideal, with their translation, rigid rotation, symmetry number and spin. Vibrations from the clean face are r²SCAN+rVV10's harmonic ones for the same sort of state without the inhibitor, so they leave out any entropy that crowding takes. Estimated vibrations come from a rule of ours, which turns a gas's rigid motions into soft vibrations and is fitted to calculated ones, so their prefactors are only typical ones. On 919 calculated states, most of them outside that fit, it misses the free energy's thermal part by 12% on average (about 13-fold in a rate at 280 °C), and by far more with bulky ligands, so it's shifted to match a like calculated state where there is one. Every site is taken to cover 0.2 nm², to match the calculated one, to ignore its neighbours and to trap each molecule that strikes it while it's empty. Desorption follows from that by detailed balance. “At once” marks a constant over kT/h, about 10¹³ s⁻¹, where this theory fails and no spread is given. A reaction's rate is how fast an unreacted site is converted for good, if that were its only reaction. A product can fall back until its by-product leaves, or until a further step uses it up, which is assumed to take a second. Only the time that a site spends unreacted is counted, so a rate can exceed that step's. The rate includes the wait for a molecule, so it can't exceed the collisions, and methods that all reach that limit may still differ on the barrier. Tunnelling, other conformers and a weakly bound molecule's free gliding are left out, so the spread isn't the whole error. These are single steps on an ideal face, and not rates of growth."}, "known_errors": ["This method's transition states missed our check against measurements: r²SCAN+rVV10 put 18 of 19, mostly of small molecules on silicon and metals, lower against the gas than experiments do, and was off by 0.38 eV on average (76% of their mean size, or 3.7 decades in a rate at 250 °C), and rev-vdW-DF2 by 0.30 eV (59%). A second check judged r²SCAN+rVV10's mean errors by pass marks that we fixed beforehand. Its measurements are mostly of small molecules, and its desorptions mostly of weakly bound ones, near 200 K. The 55 free-energy barriers to desorption from metals were 22% off, mostly too high, which passes, but is no better than guessing one value for all (rev-vdW-DF2 was 30% off, mostly too low, and misses). Without Au and Ag r²SCAN+rVV10's error is 32%, which would miss. The 31 on bare oxides and graphite were 18% off, which passes (rev-vdW-DF2 was 29% off, and misses). The 20 prefactors of desorption were 1.5 decades off, mostly too high, which only just passes, but is no better than guessing one value for all. The 16 free-energy barriers to a first reaction on metals were 26% off, mostly too low, which misses (rev-vdW-DF2 was 26% off, mostly too low, and misses). The 14 free-energy barriers to a layer's decomposition on metals were 51% off, mostly too high, which misses, and is no better than guessing one value for all (rev-vdW-DF2 was 50% off, and misses). The worst was four times too high, in a perfect layer that left its fragments no free site, and 3 more layers gave no value. The 10 chances that a precursor reacts at a collision were 4.2 decades off, too high in 8, which misses, and is no better than guessing one value for all (rev-vdW-DF2 was 4.0 decades off, too high in 8, and misses). About half of those references are our estimates from the dose that saturates a face, whereas the calculation is for its best site. The 12 chances that H₂ or CH₄ reacts at a collision with a metal were 1.6 decades off, too high in 12, which passes (rev-vdW-DF2 was 1.0 decades off, too high in 10, and passes). The 43 full layers' densities were 27% off, which misses. On metals the outcome was right for 42 of 43 molecules that react on heating, and 18 of 27 that leave whole, which misses. Another 5 of its slowest cases hadn't ended. No rate was checked for a precursor of Mo, Ru or Hf, on a native oxide, or for any precursor on a layer.", "The layer is one packing in a small periodic cell, on an ideal slab, and a missing molecule repeats in every cell. A real layer has a range of gaps, and boundaries and dirt, and can spread aside to make room. A co-reactant can also change it, as by hydrolysing a silane's remaining ligands. So these numbers don't say whether a real film grows. No barrier in a layer has been checked against a measurement.", "Forty cases on layers were searched again, from another seed and with twice the effort. In r²SCAN+rVV10, 76 bound states moved by 0.06 eV on average (5% of the binding), and three were lower by 0.2 to 0.9 eV. 126 reactions' tops moved by 0.15 eV (13% of their mean distance from the gas's level): 12 were lower by 0.2 to 1.3 eV, and 14 higher by 0.2 to 1.0. So the fastest rate at 250 °C moved over a hundredfold on 17 of 75 faces. Both searches share their potentials and their rules for sites, and can miss the same path.", "Outside the rates, energies are electronic ones, extrapolated to no smearing, with no zero-point, thermal or entropy terms and no spin–orbit coupling. They hold for this slab and coverage, and the slab's size wasn't varied for this case.", "These are calculated steps on ideal slabs, and no forecast of whether or where a film grows, even where the methods agree. A rule that we built on such steps called 22 of 50 published cases of selective deposition rightly (44%), where always saying “no selectivity” gets 25."], "on_the_full_layer": {"the_layer_alone": {"room_above_the_roomiest_site_Å": 2.8, "work_function_eV": 3.11, "dipole_e_Å": 1.47}, "binding": {"value": {"quantity": "adsorption energy of the whole precursor, which is negative where it binds", "eV": {"r²SCAN+rVV10": -0.71, "optB88-vdW": -0.69, "rev-vdW-DF2": -0.53}, "agreement": "The slab's 3 methods with dispersion agree on the sign, and span 0.18 eV, or 25% of r²SCAN+rVV10's value."}, "held_by": "bonding of its Hf to an inhibitor's C and hydrogen bonding of its Cl to an inhibitor's H", "shortest_distances_Å": {"its Cl to an inhibitor's H": 2.39, "its Hf to an inhibitor's C": 2.61}, "height_of_its_Hf_above_the_undisturbed_layer's_highest_heavy_atom_Å": 2.6, "bader_charge_of_the_bound_molecule_e": -0.13}, "reactions": [{"sort": "scission of its Hf–Cl bond", "equation": "HfCl₄ → HfCl₃* + Cl*", "outcome": "DFT converged a saddle.", "doubts": ["Some of these results are doubtful; see the notes after them."], "values": [{"quantity": "energy of the saddle, from the layer and the gas apart", "eV": {"r²SCAN+rVV10": 0.38, "optB88-vdW": 0.04, "rev-vdW-DF2": 0.44}, "agreement": "The slab's 3 methods with dispersion agree on the sign, and span 0.40 eV, or 105% of r²SCAN+rVV10's value."}, {"quantity": "barrier, from the bound precursor to the saddle", "eV": {"r²SCAN+rVV10": 1.09, "optB88-vdW": 0.72, "rev-vdW-DF2": 0.97}, "agreement": "The slab's 3 methods with dispersion span 0.37 eV, or 34% of r²SCAN+rVV10's value."}, {"quantity": "that top less the same reaction's on the clean face, each from its own reactants apart, in its own cell and at its own best site, which needn't be the same one", "eV": {"r²SCAN+rVV10": 3.56, "optB88-vdW": 2.8, "rev-vdW-DF2": 3.28}, "agreement": "The slab's 3 methods with dispersion agree on the sign, and span 0.76 eV, or 21% of r²SCAN+rVV10's value."}, {"quantity": "reaction energy with all the products on the surface, from the layer and the gas apart", "eV": {"r²SCAN+rVV10": -0.49, "optB88-vdW": -0.63, "rev-vdW-DF2": -0.32}, "agreement": "The slab's 3 methods with dispersion agree on the sign, and span 0.31 eV, or 63% of r²SCAN+rVV10's value."}], "states": [{"state": "the reaction's top", "energy_eV": 0.38, "lengths_Å": {"Hf141–Cl142": 3.57, "Cl142–Mo68": 2.61}, "height_of_its_Hf_above_the_undisturbed_layer's_highest_heavy_atom_Å": 2.0, "bonded_neighbours_Å": {"Mo68": "N89 2.27, Cl142 2.61, 10 Mo at 2.68 to 3.22", "Hf141": "C95 2.16, Cl144 2.32, Cl145 2.32, Cl143 2.33", "Cl142": "Mo86 2.50, Mo68 2.61"}, "bader_charges_e": {"Mo68": 0.39, "Hf141": 2.31, "Cl142": -0.68}, "work_function_eV": 3.62, "dipole_e_Å": 1.04}, {"state": "the products on the surface", "energy_eV": -0.49, "lengths_Å": {"Hf141–Cl142": 4.91, "Cl142–Mo68": 2.61}, "height_of_its_Hf_above_the_undisturbed_layer's_highest_heavy_atom_Å": 1.8, "bonded_neighbours_Å": {"Mo68": "N89 2.26, Cl142 2.61, 10 Mo at 2.66 to 3.22", "Hf141": "Cl144 2.36, Cl143 2.37, Cl145 2.37, C95 2.39, C91 2.40, C93 2.40, C92 2.55, C94 2.55, C90 2.64", "Cl142": "Mo86 2.45, Mo68 2.61, Mo87 2.82"}, "bader_charges_e": {"Mo68": 0.39, "Hf141": 2.36, "Cl142": -0.66}, "work_function_eV": 4.12, "dipole_e_Å": 0.6}], "positions_Å": {"the reaction's top": "Mo68 4.14 11.31 12.77; Mo86 6.90 11.90 12.58; C95 4.03 8.46 14.85; Hf141 4.28 8.86 16.96; Cl142 5.86 11.16 14.73; Cl143 3.52 10.97 17.59; Cl144 3.00 7.29 18.09; Cl145 6.51 8.48 17.48"}, "notes_on_the_results": {"doubts": ["Its saddle wasn't followed down to the reactants and the products.", "The search moved inhibitors by up to 2.1 Å across the face, and the energies include that. No barrier to those moves was calculated, so the layer may block more than this shows."]}}, {"sort": "an attack at the N that anchors the inhibitor, with a ligand going to the face's Mo", "equation": "[C₆H₆N]* + HfCl₄ → Cl* + [C₆H₆N]HfCl₃*", "outcome": "Its products didn't keep their bonds as DFT relaxed them."}], "rates": {"celsius": [150, 250, 350], "gas_pressure_Pa": 10, "log10_collisions_with_a_site_per_second": [4.2, 4.1, 4.1], "the_whole_molecule": {"vibrations": "estimated", "entropy_of_adsorption_J_per_mol_K_at_250_C_and_1_bar": -177, "desorption": {"log10_prefactor_per_second_at_250_C": 17.1, "arrhenius_activation_energy_eV_at_250_C": {"r²SCAN+rVV10": 0.6, "rev-vdW-DF2": 0.42, "optB88-vdW": 0.58}, "log10_rate_constant_per_second": {"r²SCAN+rVV10": [9.9, 11.3, 12.2], "rev-vdW-DF2": [12.0, 13.0, "at once"], "optB88-vdW": [10.2, 11.5, 12.4], "spread": [2.1, 1.7, null]}}, "log10_share_of_sites_taken_if_it_did_not_react": {"r²SCAN+rVV10": [-5.8, -7.2, -8.2], "rev-vdW-DF2": [-7.9, -8.9, -9.6], "optB88-vdW": [-6.0, -7.4, -8.3], "spread": [2.1, 1.7, 1.4]}}, "reactions": [{"equation": "HfCl₄ → HfCl₃* + Cl*", "note": "By r²SCAN+rVV10 at 150 °C its product mostly falls back, so its rate rests on the assumed further step, and would be higher if that is quicker.", "vibrations": "from the clean face and estimated", "over_its_transition_state_from_the_bound_molecule": {"log10_prefactor_per_second_at_250_C": 13.1, "arrhenius_activation_energy_eV_at_250_C": {"r²SCAN+rVV10": 1.13, "rev-vdW-DF2": 1.02, "optB88-vdW": 0.77}, "log10_rate_constant_per_second": {"r²SCAN+rVV10": [-0.4, 2.2, 4.0], "rev-vdW-DF2": [1.0, 3.3, 4.9], "optB88-vdW": [4.0, 5.7, 6.9], "spread": [4.4, 3.5, 2.9]}}, "log10_reverse_rate_constant_per_second": {"r²SCAN+rVV10": [2.3, 4.4, 5.8], "rev-vdW-DF2": [3.6, 5.4, 6.6], "optB88-vdW": [4.7, 6.3, 7.4], "spread": [2.4, 1.9, 1.6]}, "log10_rate_of_first_reaching_its_product_per_site_per_second": {"r²SCAN+rVV10": [-6.1, -5.0, -4.2], "rev-vdW-DF2": [-6.9, -5.6, -4.7], "optB88-vdW": [-2.0, -1.7, -1.4], "spread": [4.9, 3.9, 3.3]}, "log10_rate_per_site_per_second": {"r²SCAN+rVV10": [-8.4, -9.3, -10.0], "rev-vdW-DF2": [-10.4, -11.0, -11.3], "optB88-vdW": [-6.7, -8.0, -8.8], "spread": [3.7, 3.0, 2.5]}}]}}, "on_the_layer_with_one_molecule_missing": {"the_layer_alone": {"room_above_the_roomiest_site_Å": 3.7, "work_function_eV": 3.27, "dipole_e_Å": 1.34}, "binding": {"value": {"quantity": "adsorption energy of the whole precursor, which is negative where it binds", "eV": {"r²SCAN+rVV10": -2.9, "optB88-vdW": -2.57, "rev-vdW-DF2": -2.52}, "agreement": "The slab's 3 methods with dispersion agree on the sign, and span 0.38 eV, or 13% of r²SCAN+rVV10's value."}, "held_by": "bonding of its Hf to the face's Mo, bonding of its Cl to the face's Mo and hydrogen bonding of its Cl to an inhibitor's H", "shortest_distances_Å": {"its Cl to the face's Mo": 2.54, "its Hf to the face's Mo": 2.64}, "height_of_its_Hf_above_the_undisturbed_layer's_highest_heavy_atom_Å": 0.1, "bader_charge_of_the_bound_molecule_e": -0.86}, "reactions": [{"sort": "scission of its Hf–Cl bond", "equation": "HfCl₄ → HfCl₃* + Cl*", "outcome": "DFT converged a saddle, which in the learned potential leads from the whole precursor to the products. On the way in between the inhibitors, the potential found no hump that lay above both its own top of the reaction and a level 1.1 eV under the gas.", "values": [{"quantity": "energy of the saddle, from the layer and the gas apart", "eV": {"r²SCAN+rVV10": -2.65, "optB88-vdW": -2.31, "rev-vdW-DF2": -2.28}, "agreement": "The slab's 3 methods with dispersion agree on the sign, and span 0.37 eV, or 14% of r²SCAN+rVV10's value."}, {"quantity": "barrier, from the bound precursor to the saddle", "eV": {"r²SCAN+rVV10": 0.25, "optB88-vdW": 0.26, "rev-vdW-DF2": 0.24}, "agreement": "The slab's 3 methods with dispersion span 0.02 eV, or 8% of r²SCAN+rVV10's value."}, {"quantity": "that top less the same reaction's on the clean face, each from its own reactants apart, in its own cell and at its own best site, which needn't be the same one", "eV": {"r²SCAN+rVV10": 0.53, "optB88-vdW": 0.45, "rev-vdW-DF2": 0.56}, "agreement": "The slab's 3 methods with dispersion agree on the sign, and span 0.11 eV, or 21% of r²SCAN+rVV10's value."}, {"quantity": "reaction energy with all the products on the surface, from the layer and the gas apart", "eV": {"r²SCAN+rVV10": -3.02, "optB88-vdW": -2.46, "rev-vdW-DF2": -2.57}, "agreement": "The slab's 3 methods with dispersion agree on the sign, and span 0.56 eV, or 19% of r²SCAN+rVV10's value."}], "states": [{"state": "the reaction's top", "energy_eV": -2.65, "lengths_Å": {"Hf128–Cl129": 3.53, "Hf128–Mo82": 3.4, "Cl129–Mo87": 2.57}, "height_of_its_Hf_above_the_undisturbed_layer's_highest_heavy_atom_Å": 0.3, "bonded_neighbours_Å": {"Mo82": "Cl129 2.50, 10 Mo at 2.65 to 3.14, Hf128 3.40", "Mo87": "Cl129 2.57, 10 Mo at 2.64 to 3.24", "Hf128": "Cl130 2.36, Cl132 2.39, Cl131 2.42, Mo77 2.72, Mo82 3.40, Mo78 3.44", "Cl129": "Mo82 2.50, Mo87 2.57, Mo83 2.72"}, "bader_charges_e": {"Mo82": 0.12, "Mo87": 0.17, "Hf128": 1.91, "Cl129": -0.67}, "work_function_eV": 3.96, "dipole_e_Å": 0.75}, {"state": "the products on the surface", "energy_eV": -3.02, "lengths_Å": {"Hf128–Cl129": 4.71, "Hf128–Mo82": 4.15, "Cl129–Mo87": 2.54}, "height_of_its_Hf_above_the_undisturbed_layer's_highest_heavy_atom_Å": 0.0, "bonded_neighbours_Å": {"Mo82": "Cl129 2.55, Cl130 2.71, 10 Mo at 2.68 to 3.16", "Mo87": "Cl129 2.54, 10 Mo at 2.62 to 3.23", "Hf128": "H97 2.13, C91 2.35, Cl131 2.42, Cl132 2.42, Cl130 2.62, Mo77 2.68, Mo73 2.94, Mo78 3.14, Mo72 3.32", "Cl129": "Mo87 2.54, Mo82 2.55, Mo83 2.86"}, "bader_charges_e": {"Mo82": 0.23, "Mo87": 0.2, "Hf128": 1.85, "Cl129": -0.66}, "work_function_eV": 3.75, "dipole_e_Å": 0.92}], "positions_Å": {"the reaction's top": "Mo77 -1.14 10.29 12.58; Mo78 -1.56 7.60 12.70; Mo82 -3.79 9.75 12.62; Mo83 -4.25 6.93 12.73; Mo87 -6.45 9.15 12.63; Hf128 -1.62 9.93 15.23; Cl129 -4.90 8.76 14.64; Cl130 -3.26 11.06 16.51; Cl131 -1.73 7.52 15.39; Cl132 0.13 10.60 16.71"}}], "not_searched": ["No further reaction was searched, since in the learned potential the precursor reacts freely with the face itself."], "rates": {"celsius": [150, 250, 350], "gas_pressure_Pa": 10, "log10_collisions_with_a_site_per_second": [4.2, 4.1, 4.1], "the_whole_molecule": {"vibrations": "estimated", "entropy_of_adsorption_J_per_mol_K_at_250_C_and_1_bar": -177, "desorption": {"log10_prefactor_per_second_at_250_C": 17.1, "arrhenius_activation_energy_eV_at_250_C": {"r²SCAN+rVV10": 2.79, "rev-vdW-DF2": 2.42, "optB88-vdW": 2.46}, "log10_rate_constant_per_second": {"r²SCAN+rVV10": [-16.2, -9.8, -5.5], "rev-vdW-DF2": [-11.7, -6.2, -2.4], "optB88-vdW": [-12.2, -6.6, -2.8], "spread": [4.5, 3.6, 3.1]}}, "log10_share_of_sites_taken_if_it_did_not_react": {"r²SCAN+rVV10": [0.0, 0.0, 0.0], "rev-vdW-DF2": [0.0, 0.0, 0.0], "optB88-vdW": [0.0, 0.0, 0.0], "spread": [0.0, 0.0, 0.0]}}, "reactions": [{"equation": "HfCl₄ → HfCl₃* + Cl*", "note": "By r²SCAN+rVV10 at 150 °C its product mostly falls back, so its rate rests on the assumed further step, and would be higher if that is quicker, as when its parts move apart on the metal or one of them desorbs.", "vibrations": "from the clean face and estimated", "over_its_transition_state_from_the_bound_molecule": {"log10_prefactor_per_second_at_250_C": 13.1, "arrhenius_activation_energy_eV_at_250_C": {"r²SCAN+rVV10": 0.29, "rev-vdW-DF2": 0.28, "optB88-vdW": 0.3}, "log10_rate_constant_per_second": {"r²SCAN+rVV10": [9.7, 10.3, 10.8], "rev-vdW-DF2": [9.7, 10.4, 10.8], "optB88-vdW": [9.5, 10.2, 10.7], "spread": [0.2, 0.2, 0.1]}}, "log10_reverse_rate_constant_per_second": {"r²SCAN+rVV10": [8.2, 9.1, 9.8], "rev-vdW-DF2": [9.2, 10.0, 10.5], "optB88-vdW": [10.8, 11.2, 11.5], "spread": [2.6, 2.1, 1.7]}, "log10_rate_of_first_reaching_its_product_per_site_per_second": {"r²SCAN+rVV10": [4.2, 4.1, 4.1], "rev-vdW-DF2": [4.2, 4.1, 4.1], "optB88-vdW": [4.2, 4.1, 4.1], "spread": [0.0, 0.0, 0.0]}, "log10_rate_per_site_per_second": {"r²SCAN+rVV10": [1.4, 1.2, 1.0], "rev-vdW-DF2": [0.5, 0.4, 0.4], "optB88-vdW": [-1.2, -1.0, -0.8], "spread": [2.6, 2.2, 1.8]}}]}}, "run_times": ["annealing of the layer with the learned potential PET-MAD and D3(BJ), 2 runs (127 to 140 atoms): 355 to 423 s each on 16 vCPUs (AMD EPYC).", "search for the precursor's poses on the layer with the learned potential PET-MAD and D3(BJ), 2 runs (132 to 145 atoms): 450 to 483 s each on 16 vCPUs (AMD EPYC, Intel Xeon).", "search for the precursor's reaction in the layer with the learned potential PET-MAD and D3(BJ), 3 runs (132 to 145 atoms): 1,403 to 3,284 s each on 16 vCPUs (AMD EPYC, Intel Xeon).", "r²SCAN+rVV10 relaxation of a molecule in the DFT code, with the learned potential PET-MAD choosing the steps (5 atoms): 25 s on 8 vCPUs (AMD EPYC).", "r²SCAN+rVV10 single point of a molecule in the DFT code, with a search for lower electronic states (5 atoms): 30 s on 8 vCPUs (AMD EPYC).", "r²SCAN+rVV10 relaxation, with the learned potential PET-MAD choosing the steps, 15 runs (127 to 145 atoms): 79 to 628 s each on 16 vCPUs (AMD EPYC, Intel Xeon).", "anneals by molecular dynamics, and relaxations with a learned potential, and not DFT, 7 runs (132 to 145 atoms): 122 to 183 s each on one shared H100.", "r²SCAN+rVV10 single point, with a search for lower electronic states, 11 runs (127 to 145 atoms): 1,104 to 1,827 s each on 16 vCPUs (AMD EPYC).", "r²SCAN+rVV10 search for a saddle in the DFT code, with the learned potential PET-MAD choosing the steps, 5 runs (132 to 145 atoms): 468 to 2,039 s each on 16 vCPUs (AMD EPYC).", "r²SCAN+rVV10 held relaxation, with the learned potential PET-MAD choosing the steps (145 atoms): 515 s on 16 vCPUs (AMD EPYC).", "rev-vdW-DF2 single point, with a search for lower electronic states, 11 runs (127 to 145 atoms): 532 to 924 s each on 16 vCPUs (AMD EPYC, Intel Xeon).", "optB88-vdW single point, with a search for lower electronic states, 11 runs (127 to 145 atoms): 448 to 807 s each on 16 vCPUs (AMD EPYC, Intel Xeon).", "rev-vdW-DF2 single point of a molecule in the DFT code, with a search for lower electronic states (5 atoms): 24 s on 8 vCPUs (AMD EPYC).", "optB88-vdW single point of a molecule in the DFT code, with a search for lower electronic states (5 atoms): 24 s on 8 vCPUs (AMD EPYC)."]}